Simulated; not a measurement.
{"formula": "C10H9BrO5", "space_group": "P-1", "property": "band gap under pressure", "method": {"name": "r²SCAN+rVV10, from cells of slightly less and more volume with the shape and atoms relaxed, at 0 K", "program": "dft", "known_error": "In our tests of r²SCAN on nine mostly stiff crystals without moments, the gap's dE/d ln V was on average 1.0 eV from the measured one and its dE/dP 7 meV per GPa, though a soft crystal's error per GPa can be many times that."}, "notes": ["The remaining notes are on the crystal's structure and ground state.", "In a crystal of molecules, the gap in r²SCAN+rVV10 was typically 35 to 45% narrower than by G₀W₀ in our tests."], "caution": "Some of these results are doubtful; see the notes after them.", "values": {"gap_slope_with_pressure_meV_per_GPa": null, "gap_slope_with_log_volume_eV": null, "least_direct_gap_slope_with_log_volume_eV": null, "hydrostatic_bulk_modulus_GPa": null}, "structure": {"cell": {"a": 7.355, "b": 7.816, "c": 9.461, "alpha": 103.31, "beta": 95.4, "gamma": 112.1}, "sites": [["C", "2i", 0.1598, 0.3762, 0.2578], ["C", "2i", 0.1831, 0.8631, 0.469], ["C", "2i", 0.1993, 0.281, 0.025], ["C", "2i", 0.216, 0.1787, 0.892], ["C", "2i", 0.222, 0.4713, 0.0547], ["C", "2i", 0.2619, 0.2756, 0.7829], ["C", "2i", 0.2675, 0.5713, 0.9498], ["C", "2i", 0.2847, 0.1677, 0.6396], ["C", "2i", 0.2878, 0.4679, 0.8131], ["C", "2i", 0.3186, 0.8775, 0.1117], ["H", "2i", 0.0169, 0.337, 0.2942], ["H", "2i", 0.0698, 0.7185, 0.4526], ["H", "2i", 0.1526, 0.9203, 0.3793], ["H", "2i", 0.1941, 0.0297, 0.8702], ["H", "2i", 0.1767, 0.8449, 0.1487], ["H", "2i", 0.2873, 0.4208, 0.3478], ["H", "2i", 0.3318, 0.8629, 0.4756], ["H", "2i", 0.3775, 0.0232, 0.1019], ["H", "2i", 0.4266, 0.8628, 0.1896], ["O", "2i", 0.1521, 0.2157, 0.1438], ["O", "2i", 0.1679, 0.9778, 0.6065], ["O", "2i", 0.1881, 0.5317, 0.1925], ["O", "2i", 0.289, 0.754, 0.9654], ["O", "2i", 0.3947, 0.2356, 0.5604], ["Br", "2i", 0.3411, 0.6044, 0.6696]], "relaxed_in": "r²SCAN+rVV10", "starting_structure": "a measured one from the Crystallography Open Database"}, "ground_state": {"method": "r²SCAN+rVV10", "program": "dft", "energy_above_hull_meV_per_atom": 315, "band_gap_eV": 2.84, "magnetic_order": "none"}, "notes_on_the_results": {"notes": ["Under pressure the cell's shape doesn't follow smoothly, so the numbers that follow may be far off, and don't count as results. With 2% less and more volume (steps of 0.02 in ln V), and the shape and atoms relaxed, the pressure changes by +0.27 and −0.23 GPa, which is a bulk modulus of 12.6 GPa. Each 1% of volume changes a by 0.40%, b by 0.27% and c by 0.41%, and the angles too. The r²SCAN+rVV10 gap changes by −49 meV when squeezed and by +52 meV when stretched, so dE/d ln V is 2.50 eV and dE/dP is −198.8 meV per GPa. The least direct gap changes by −41 meV when squeezed and by +43 meV when stretched, so its dE/d ln V is 2.09 eV and its dE/dP is −165.5 meV per GPa.", "The remaining notes are on the crystal's structure and ground state.", "Its volume ends 9% smaller than in the measured structure from which it began. The calculation leaves out thermal and zero-point expansion."]}, "run_times": {"this_property": ["r²SCAN+rVV10 relaxation in a fixed cell, 11 runs (50 atoms, 100 k-points): from 36 s (1 step) to 5.2 min (11 steps) on 16 vCPUs (Intel Xeon), summing to 27 min.", "r²SCAN+rVV10 single point with band energies, 3 runs (50 atoms, bands at 55 k-points): from 12 s (3×3×3 k-mesh) to 20 s (24 k-points) on 16 vCPUs (Intel Xeon), summing to 46 s.", "Together these used 7.3 vCPU-hours."]}}